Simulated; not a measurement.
{"formula": "Sr2Pd4Zn3In", "space_group": "P-4m2", "property": "orbital make-up of the electronic states", "method": {"name": "r²SCAN, with Löwdin's projections of the states", "program": "our DFT code", "known_error": "In our tests on 61 crystals, our DFT code and VASP agreed within 0.05 eV on a centre and 1 point on a share nine times in ten, but another choice of orbitals often changes a share by 10 to 60% of itself, and typically moves a centre by 0.1 eV, or by 0.3 for an early metal's d and 0.7 for a metal's p."}, "notes": ["Our DFT code projects the states on free atoms' orbitals, made orthogonal by Löwdin's method, and our own script averages over energy, so counts and shares are approximate.", "A shell's centre is the mean energy of the middle 80% of its filled states, over all its element's atoms, and its marks are the means around their 10% and 90% points. Its count includes its share of the bonds, so a formally empty shell has one too.", "In our tests against measurement (in arXiv:1505.05245 and arXiv:2007.11150), r²SCAN put the d states of Zn and Cd 1.6 to 3.2 eV too high.", "Energies are from the Fermi level, and states are counted down to −12 eV, or −17 for Zn 3d, In 5s and In 5p. A shell may have gaps between its marks, so its centre is a mean and needn't be a level. Weight in a distant band can pull a mark far out, and the centre too.", "Densities of states are of both spins, and are converged to about 5%, except beside narrow peaks and in dips. Those at the Fermi level are averaged over about 0.1 eV, so beside a steep edge they take in its tail.", "The empty d shell of Sr is projected on for the shares, and not for the counts.", "The d shell of Sr is wide enough to take in part of the neighbours' states, so its weight at the Fermi level can be too high.", "These states are calculated without spin–orbit coupling, which would split In 5p."], "caution": "Some of these results are doubtful; see the notes after them.", "structure": {"cell": {"a": 4.353, "c": 10.79}, "sites": [["Sr", "2g", 0, 0.5, 0.2364], ["Pd", "1a", 0, 0, 0], ["Pd", "1b", 0.5, 0.5, 0], ["Pd", "2g", 0, 0.5, 0.6428], ["Zn", "1c", 0.5, 0.5, 0.5], ["Zn", "2g", 0, 0.5, 0.8778], ["In", "1d", 0, 0, 0.5]], "relaxed_in": "r²SCAN", "starting_structure": "a calculated one from the Alexandria database"}, "values": {"filled_shells": {"Pd 4d": {"electrons_per_atom": 9.6, "centre_eV": -3.05, "lower_mark_eV": -4.4, "upper_mark_eV": -2.1}, "Zn 3d": {"electrons_per_atom": 10.0, "centre_eV": -7.28, "lower_mark_eV": -7.4, "upper_mark_eV": -7.1}, "In 5s": {"electrons_per_atom": 1.5, "centre_eV": -5.59, "lower_mark_eV": -7.9, "upper_mark_eV": -1.1}, "In 5p": {"electrons_per_atom": 2.5, "centre_eV": -2.82, "lower_mark_eV": -5.9, "upper_mark_eV": -0.3}}, "states_at_the_fermi_level_per_eV_per_atom": 0.38, "mean_states_per_eV_per_atom_in_ranges_from_the_fermi_level": {"−1.5 to 0 eV": 0.32, "−0.3 to 0 eV": 0.37, "0 to 0.3 eV": 0.39, "0 to 1.5 eV": 0.47}, "shares_at_the_fermi_level_percent": {"Sr 4d": 22, "In 5p": 20, "Pd 4d": 15, "In 5s": 2, "Zn 3d": 1, "the rest": 40}, "states_at_the_fermi_level_per_eV_per_atom_of_its_element": {"Sr 4d": 0.42, "Pd 4d": 0.14, "Zn 3d": 0.006, "In 5s": 0.077, "In 5p": 0.76}}, "ground_state": {"method": "r²SCAN", "program": "our DFT code", "energy_above_hull_meV_per_atom": 44, "magnetic_order": "none"}, "notes_on_the_results": {"notes": ["Within 1.5 eV of the Fermi level the density of states, per eV and atom and averaged over about 0.1 eV, is highest (0.54) at +0.90 eV. Within 1.5 eV of the Fermi level it is lowest (0.24) at −1.10 eV.", "The rest of the states lies in shells that aren't named, such as most elements' outer s, or in no orbital, as between the atoms. At the Fermi level it is so large that the named shells are a poor description. Most metals' empty p shells aren't projected on, so their neighbours' counts and shares take in part of that weight."]}, "run_times": {"this_property": ["Our DFT code, r²SCAN single point with density of states, 2 runs (10 atoms, 256 k-points, 1,350-point k-mesh for the density of states): 47 to 57 s each on 16 vCPUs (Intel Xeon).", "Of these, the runs added for the analysis of the shells (methods run: r²SCAN) used 15 vCPU-minutes.", "Of these, the runs added for the analysis of the Fermi level (methods run: r²SCAN) used 13 vCPU-minutes.", "A calculation may also rest on runs that weren't added for it."]}}